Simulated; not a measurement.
{"formula": "CaCu2SnS4", "space_group": "I-42m", "property": "elastic stiffness", "method": {"name": "r²SCAN, from the stresses under strains of about 1% with the atoms relaxed, at 0 K", "program": "dft", "known_error": "In our tests of r²SCAN on semiconductors and insulators without moments, the bulk modulus was typically 6% from the measured one (167 crystals), and the shear modulus 4%, mostly too high (57)."}, "notes": ["The constants are the independent ones, in Voigt's notation, with x along a and y in the plane of a and b.", "The first three moduli are a polycrystal's, as Hill's means of Reuss's and Voigt's bounds, and they give the sound speeds and the Debye temperature. The hydrostatic bulk modulus is a single crystal's, in the limit of zero pressure. The minimum conductivity is Cahill's estimate of what vibrations alone would carry in the same solid fully disordered, at high temperature, and isn't the crystal's.", "An elastically stable crystal can still have unstable vibrations.", "The values leave out spin–orbit coupling.", "The remaining notes are on the crystal's structure and ground state.", "r²SCAN puts Cu's and Ag's filled d levels too high, so such a compound's gap is typically 0.6 to 1.1 eV too narrow, and can close."], "structure": {"cell": {"a": 5.885, "c": 10.251}, "sites": [["Ca", "2a", 0, 0, 0], ["Cu", "4d", 0, 0.5, 0.25], ["Sn", "2b", 0, 0, 0.5], ["S", "8i", 0.2279, 0.2279, 0.3539]], "relaxed_in": "r²SCAN", "starting_structure": "a calculated one from the Alexandria database"}, "values": {"bulk_modulus_GPa": 62.7, "shear_modulus_GPa": 14.5, "young_modulus_GPa": 40.5, "poisson_ratio": 0.39, "elastically_stable": true, "elastic_constants_GPa": {"C11": 85.9, "C12": 62.3, "C13": 56.1, "C33": 62.1, "C44": 18.6, "C66": 21.5}, "density_g_per_cm3": 3.87, "hydrostatic_bulk_modulus_GPa": 60.6, "bulk_modulus_bounds_GPa": [60.6, 64.8], "shear_modulus_bounds_GPa": [13.4, 15.7], "universal_anisotropy_index": 0.93, "bulk_over_shear_modulus": 4.31, "young_moduli_along_x_y_z_GPa": [31.4, 31.4, 19.6], "linear_compressibilities_along_x_y_z_per_TPa": [2.06, 2.06, 12.4], "longitudinal_sound_speed_km_per_s": 4.6, "transverse_sound_speed_km_per_s": 1.94, "mean_sound_speed_km_per_s": 2.19, "debye_temperature_K": 232, "minimum_lattice_thermal_conductivity_W_per_m_K": 0.6}, "ground_state": {"method": "r²SCAN", "program": "dft", "energy_above_hull_meV_per_atom": 93, "magnetic_order": "none"}, "run_times": {"this_property": ["r²SCAN relaxation in a fixed cell for the elastic constants, 5 runs (8 atoms, 288 k-points): from 8 s (1 step) to 24 s (4 steps) on 16 vCPUs (AMD EPYC), summing to 90 s.", "r²SCAN single point for the elastic constants (8 atoms, 288 k-points): 11 s on 4 vCPUs (AMD EPYC).", "Together these used 25 vCPU-minutes."]}}